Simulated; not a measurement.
{"formula": "GaAl4Sb5", "space_group": "Imm2", "property": "Seebeck coefficient against doping and temperature", "of": {"carriers": "holes"}, "method": {"name": "Boltzmann equation at a constant relaxation time, on r²SCAN's bands with spin–orbit coupling and without rVV10", "program": "The DFT code and BoltzTraP2 26.3.1", "known_error": "In our only tests with gaps over 1 eV in r²SCAN, on three oxides and TiCoSb, whose gaps reach 2.2 eV, it fell short of all 14 measured coefficients, typically by a third. Our checks add no k-points between the lines that a note describes, so a value can occasionally be off by several times what they show, above all where many bands cross near an edge, as in a supercell."}, "notes": ["Each mass is that of one parabolic band with as many holes and the same conductivity or Seebeck coefficient.", "The values without an axis are for grains of all orientations side by side.", "While one sign of carrier conducts, the coefficient depends on how the relaxation time changes with energy, and not on its length. The second set of values has scattering in proportion to the density of states, which in doped crystals missed measurements by more, nearly always falling short, and sometimes had the wrong sign.", "Doping only moves the Fermi level in the static crystal's bands, which is crude at 10²¹ per cm³. Phonon drag and polarons are left out, and whether the crystal can be so doped or so heated isn't calculated.", "The remaining notes are on the crystal's structure and ground state.", "The gap in r²SCAN+rVV10 is typically 20 to 30% too narrow, by our tests.", "With spin–orbit coupling a gap in r²SCAN+rVV10 is usually too narrow, so it needn't be nearer the real one than the gap without."], "caution": "Some of these results are doubtful; see the notes after them.", "structure": {"cell": {"a": 4.35, "b": 21.729, "c": 6.142}, "sites": [["Ga", "2a", 0, 0, 0], ["Al", "4d", 0, 0.1996, 0.0005], ["Al", "4d", 0, 0.4004, 0.0001], ["Sb", "2b", 0, 0.5, 0.7476], ["Sb", "4d", 0, 0.0994, 0.7503], ["Sb", "4d", 0, 0.2999, 0.7506]], "relaxed_in": "r²SCAN+rVV10", "starting_structure": "a calculated one from the Materials Project"}, "values": {"net_doping_per_cm3": [1e+18, 1e+19, 1e+20, 1e+21], "seebeck_coefficient_microvolt_per_K": {"300 K": [424, 233, 85, 28], "600 K": [524, 328, 154, 55], "900 K": [575, 391, 207, 83]}, "seebeck_coefficient_with_scattering_by_density_of_states_microvolt_per_K": {"300 K": [367, 181, 45, 7], "600 K": [460, 265, 95, 17], "900 K": [509, 319, 138, 30]}, "seebeck_coefficient_by_axis_microvolt_per_K": {"a": {"300 K": [428, 235, 85, 28], "600 K": [526, 331, 156, 56], "900 K": [573, 394, 210, 84]}, "b": {"300 K": [420, 230, 83, 24], "600 K": [520, 325, 151, 50], "900 K": [574, 386, 202, 77]}, "c": {"300 K": [425, 234, 85, 31], "600 K": [525, 329, 154, 60], "900 K": [578, 393, 209, 86]}}, "conductivity_over_relaxation_time_1e18_per_ohm_m_s": {"300 K": [0.076, 0.76, 6.9, 51], "600 K": [0.07, 0.7, 6.5, 50], "900 K": [0.066, 0.64, 6.2, 49]}, "conductivity_over_relaxation_time_by_axis_1e18_per_ohm_m_s": {"a": {"300 K": [0.074, 0.74, 6.8, 52], "600 K": [0.069, 0.69, 6.5, 52], "900 K": [0.066, 0.64, 6.2, 51]}, "b": {"300 K": [0.08, 0.79, 7.0, 48], "600 K": [0.072, 0.71, 6.6, 47], "900 K": [0.066, 0.65, 6.1, 46]}, "c": {"300 K": [0.075, 0.75, 6.9, 52], "600 K": [0.07, 0.69, 6.5, 52], "900 K": [0.066, 0.64, 6.2, 51]}}, "undoped_seebeck_coefficient_microvolt_per_K": {"600 K": -180, "900 K": -116}, "undoped_seebeck_coefficient_with_scattering_by_density_of_states_microvolt_per_K": {"600 K": 92, "900 K": 160}, "undoped_seebeck_coefficient_by_axis_microvolt_per_K": {"a": {"600 K": -382, "900 K": -252}, "b": {"600 K": 89, "900 K": 39}, "c": {"600 K": -144, "900 K": -75}}, "undoped_conductivity_over_relaxation_time_1e18_per_ohm_m_s": {"600 K": 0.00016, "900 K": 0.011}, "undoped_conductivity_over_relaxation_time_by_axis_1e18_per_ohm_m_s": {"a": {"600 K": 0.0002, "900 K": 0.014}, "b": {"600 K": 0.00013, "900 K": 0.0094}, "c": {"600 K": 0.00016, "900 K": 0.011}}, "undoped_carriers_of_each_sign_per_cm3": {"600 K": 1000000000000000.0, "900 K": 7.9e+16}, "fermi_level_below_the_valence_band_top_eV": {"300 K": [-0.06, 0.01, 0.12, 0.44], "600 K": [-0.18, -0.06, 0.1, 0.43], "900 K": [-0.33, -0.14, 0.06, 0.42]}, "conductivity_mass_in_electron_masses": {"300 K": [0.37, 0.37, 0.41, 0.55], "600 K": [0.4, 0.4, 0.43, 0.56], "900 K": [0.44, 0.44, 0.46, 0.57]}, "seebeck_mass_in_electron_masses": {"300 K": [0.58, 0.59, 0.64, 0.93], "600 K": [0.63, 0.64, 0.68, 0.94], "900 K": [0.69, 0.7, 0.73, 0.96]}, "highest_power_factor_over_relaxation_time_1e10_W_per_m_K2_s": {"300 K": 5.2, "600 K": 16, "900 K": 34}, "doping_at_that_power_factor_per_cm3": {"300 K": 5e+19, "600 K": 3e+20, "900 K": 1e+21}, "seebeck_coefficient_at_that_power_factor_microvolt_per_K": {"300 K": 124, "600 K": 102, "900 K": 83}, "with_a_coefficient_of_at_least_100_microvolt_per_K": {"highest_power_factor_over_relaxation_time_1e10_W_per_m_K2_s": {"900 K": 33}, "doping_at_that_power_factor_per_cm3": {"900 K": 6e+20}, "seebeck_coefficient_at_that_power_factor_microvolt_per_K": {"900 K": 100}}, "gap_of_these_bands_eV": 1.09}, "ground_state": {"method": "r²SCAN+rVV10", "program": "dft", "energy_above_hull_meV_per_atom": 1, "magnetic_order": "none"}, "notes_on_the_results": {"notes": ["The undoped crystal's own electrons and holes change the coefficient by 10 μV/K or more up to 10¹⁸ per cm³ at 900 K, and the second set's often at heavier doping and lower temperature too. Those values hang on the gap, and on giving electrons and holes the same relaxation time. r²SCAN usually makes a gap too narrow. HSE06 gives these bands a gap of 1.38 eV.", "The bands have a gap of 1.09 eV, against a gap of 1.30 eV without spin–orbit coupling.", "Within 0.3 eV of their top, the valence bands have maxima at Γ (one valley, shared by 2 bands).", "The sums count the calculated bands' states within 1.2 eV of the band edges, with BoltzTraP2's limit on the Fermi function's argument (fd._FD_XMAX) set to 60. For the second set, our script finds the mean squared velocity at each energy in bins of 0.005 meV, on up to eight randomly shifted k-meshes.", "BoltzTraP2 interpolated the bands from 703 k-points that symmetry leaves distinct, and misses further points near the edges by about 1 meV. The crystal's lattice planes lie up to 10.9 Å apart, so each k-point near a band edge was put on a line of 16 across the zone, at right angles to those planes. As a check, the sums were repeated with lines of half as many, and with a Fourier series that is smoother from one line to the next, each time with other random shifts. That changes the given tables of Seebeck coefficients and conductivities by 4% or less, with a coefficient's size taken as at least 86 μV/K and at most 500.", "The undoped values hang on the gap, and the coefficient above all on the assumption that electrons and holes have the same relaxation time. At 600 and 900 K the two sets disagree even in its sign, so the bands alone don't settle it. At 600 and 900 K they hold only for a perfect crystal, since a real one's defects can outnumber so few carriers. At 300 K so few carriers cross the gap that they aren't given.", "The highest power factor is sought among the dopings of 10¹⁷ to 10²¹ per cm³ that give the coefficient the carriers' own sign, and leave the Fermi level within 0.5 eV of the gap. At 900 K it is still rising at one of those limits. At 900 K its coefficient is under 100 μV/K in size, so the carriers' own conduction of heat would leave a poor thermoelectric."]}, "run_times": {"this_property": ["r²SCAN single point, 2 runs (10 atoms): 7 s (36 k-points) and 18 s (200 k-points) on 4 vCPUs (Intel Xeon).", "r²SCAN single point with band energies, 3 runs (10 atoms, 36 k-points): from 9 s (bands at 10 k-points) to 20 s (bands at 62 k-points) on 4 vCPUs (Intel Xeon), summing to 43 s.", "r²SCAN+SOC single point with band energies, 3 runs (10 atoms, 36 k-points): from 24 s (bands at 4 k-points) to 3.1 min (bands at 122 k-points) on 4 vCPUs, summing to 4.2 min.", "r²SCAN+SOC single point with band energies, 3 runs (10 atoms, 36 k-points): from 42 s (bands at 132 k-points) to 4.1 min (bands at 223 k-points) on 16 vCPUs, summing to 8.3 min.", "BoltzTraP2, band interpolation and Boltzmann transport, 3 runs (10 atoms, 24 bands): from 56 s to 91 s (both of those: 703 irreducible k-points) on 4 vCPUs (Intel Xeon), summing to 3.8 min.", "BoltzTraP2, band interpolation and search for valleys (10 atoms, 24 bands, 262 irreducible k-points): 15 s on 4 vCPUs (AMD EPYC).", "Together these used 2.8 vCPU-hours."]}}